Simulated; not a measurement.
{"material": "I4/mmm ZrH₂(101) on Fm-3m Ag(100)", "family": "joints between two conductors", "design": {"substrate": "Ag", "film": "ZrH2", "fit": 1}, "method": "One abrupt interface between two stoichiometric slabs in vacuum, at 0 K, with the film strained to the substrate. Indices are on the axes of each space group's standard setting. Each crystal was relaxed beforehand in r²SCAN+rVV10 in VASP. The learned potential PET-MAD ranked its faces and endings, and with D3 chose the arrangement, and but for magnetic metals and some other magnets set the film's thinning and inner displacements and each slab's far face, which DFT holds as they are. r²SCAN+rVV10 in our DFT code (PAW, 480 eV, dipole correction) relaxed up to 6 Å on each side of the interface, and the same atoms of each slab alone, for up to three pairs of endings. The values are those of the pair with the highest work of separation less the cost of its two cuts, which is the potential's less what the bare slabs gain in DFT.", "check_against_measurements": {"summary": "The works were compared with published values for 30 pairs. The 6 pairs of solid elements, whose values rest on estimated surface energies, were 0.27 J/m² off (root mean square), but the 24 of a metal on a carbide, nitride or boride, mostly measured as liquid drops and then raised by 28% (the median by which the solid metals' calculated surface energies exceed their liquids' measured surface tensions), were 1.3 J/m² too high on average, and their differences hardly beat predicting none (1.15 against 1.26 J/m²). The work functions of 41 faces, nearly all of elements, were 0.31 eV off, and 0.11 eV too low on average. Works between other compounds, and the distance, are unchecked. About a fifth of the library was added after this comparison: most of its magnets, ordered alloys and semimetals, every crystal of over 24 atoms, and those with Pr, Nd or a noble gas.", "properties": {"work of separation": {"bar": "missed, with an error in a change of 1.18 J/m², against a bar of 0.45 and 1.44 for predicting no change", "least_change_taken_as_resolved": "1.45 J/m²"}, "contact potential": {"bar": "missed, with an error in a change of 0.41 eV, against a bar of 0.30 and 0.82 for predicting no change", "least_change_taken_as_resolved": "0.45 eV"}}}, "warnings": ["Nothing tests how far the two crystals would react in time, or whether this interface could be grown. Other faces, endings or oxygen contents can give very different values."], "substrate": {"formula": "Ag", "space_group": "Fm-3m", "lattice_lengths_A": [4.083, 4.083, 4.083], "face": "(100)", "cells_in_the_ending": 1, "outer_planes_before_relaxing": "Ag, Ag at 2.0 Å", "bare_work_function_eV": 4.34}, "film": {"formula": "ZrH2", "space_group": "I4/mmm", "lattice_lengths_A": [3.508, 3.508, 4.443], "face": "(101)", "cells_in_the_ending": 1, "outer_planes_before_relaxing": "H, Zr at 0.7 Å, H at 1.4 Å, H at 2.8 Å", "on_the_relaxed_bare_face": "each element's outermost atom lies at a depth of 0.0 Å for H and 0.8 Å for Zr", "note": "The lattice lengths are the unstrained crystal's, and the bare levels the strained film's.", "bare_work_function_eV": 3.78}, "fit": "5 cells of ZrH₂(101) on 6 of Ag(100), with [10-1] along [011], in 50.0 Å² and 96 atoms; the film is strained by +2.0% and −1.2% in the plane and −0.1% along its normal", "values": {"work_of_separation_J_per_m2": 1.96, "shortest_distance_across_A": 2.12, "contact_potential_eV": -0.56}, "standard_errors": {}, "definitions": {"work_of_separation_J_per_m2": "The energy to part the interface into two relaxed slabs, with the film still strained.", "shortest_distance_across_A": "The shortest distance between an atom of the substrate and one of the film.", "contact_potential_eV": "The film's work function less the substrate's, on the bare faces that join."}, "search": ["the learned potential PET-MAD, with D3's dispersion, relaxed 32 placings, and has a work of separation of 2.18 J/m² for this one", "ZrH₂ ends, before relaxing and in one cell of its face, in H, Zr at 0.7 Å, H at 1.4 Å, H at 2.8 Å"], "other_endings": [], "bonding": "shortest distance across 2.12 Å (H–Ag, the film's atom first); contacts within 1.17 times their covalent radii and 0.7 Å of both atoms' shortest: Zr–Ag 10.0 per nm² at 2.99–3.16 Å", "structure": {"cell_A": [[-5.774, 0.0, 0.0], [-2.887, -8.661, 0.0], [0.0, 0.0, 35.84]], "symbols": "Ag Ag Ag Ag Ag Ag Ag Ag Ag Ag Ag Ag Ag Ag Ag Ag Ag Ag Ag Ag Ag Ag Ag Ag Ag Ag Ag Ag Ag Ag Ag Ag Ag Ag Ag Ag H Zr H H Zr H H Zr H H Zr H H Zr H H Zr H H Zr H H Zr H H Zr H H Zr H H Zr H H Zr H H Zr H H Zr H H Zr H H Zr H H Zr H H Zr H H Zr H H Zr H", "substrate_atoms": 36, "positions_from_the_learned_potential_A": [[-4.33, -4.33, 6.98], [-5.78, -5.77, 8.99], [-4.33, -4.33, 11.03], [-5.78, -5.77, 13.06], [-4.33, -4.32, 15.09], [-5.76, -5.75, 17.13], [-4.33, -1.44, 6.98], [-5.78, -2.89, 8.99], [-4.33, -1.44, 11.03], [-5.77, -2.88, 13.06], [-4.31, -1.44, 15.11], [-5.77, -2.84, 17.12], [-1.45, -4.33, 6.98], [-2.89, -5.77, 8.99], [-7.22, -4.33, 11.03], [-2.88, -5.77, 13.07], [-7.21, -4.34, 15.1], [-2.91, -5.81, 17.09], [-1.45, -1.44, 6.98], [-2.89, -2.89, 8.99], [-1.44, -1.44, 11.03], [-2.89, -2.89, 13.06], [-1.45, -1.45, 15.08], [-2.87, -2.94, 17.13], [-4.33, -7.22, 6.98], [-2.89, -0.0, 8.99], [-4.33, -7.22, 11.03], [-5.78, -8.66, 13.06], [-4.34, -7.22, 15.07], [-2.86, -0.0, 17.14], [-7.22, -7.22, 6.98], [-0.0, -0.0, 8.99], [-7.22, -7.22, 11.03], [-5.77, -0.0, 13.07], [-7.2, -7.22, 15.11], [-2.9, -8.65, 17.08], [-1.8, -0.19, 28.86], [-3.75, -0.19, 28.01], [-5.73, -0.19, 27.36], [-4.01, -0.2, 25.99], [-0.22, -0.19, 25.24], [-2.19, -0.19, 24.56], [-0.38, -0.19, 23.17], [-2.34, -0.19, 22.5], [-4.3, -0.19, 21.77], [-2.41, -0.19, 20.4], [-1.49, -1.91, 19.64], [-0.51, -0.2, 19.09], [-7.58, -7.12, 28.86], [-3.75, -7.12, 28.01], [-5.73, -7.12, 27.36], [-4.01, -7.12, 25.99], [-5.99, -7.12, 25.24], [-7.96, -7.12, 24.56], [-6.16, -7.13, 23.17], [-8.13, -7.12, 22.5], [-4.3, -7.12, 21.72], [-2.43, -7.12, 20.39], [-4.36, -0.22, 19.7], [-6.33, -7.12, 19.06], [-4.69, -5.39, 28.86], [-6.63, -5.39, 28.01], [-2.85, -5.39, 27.36], [-6.89, -5.39, 25.99], [-3.1, -5.39, 25.24], [-5.08, -5.39, 24.56], [-3.27, -5.39, 23.17], [-5.23, -5.4, 22.5], [-7.19, -5.39, 21.77], [-5.3, -5.41, 20.39], [-4.38, -7.14, 19.59], [-3.4, -5.41, 19.1], [-1.8, -3.66, 28.86], [-3.75, -3.66, 28.01], [-5.73, -3.66, 27.36], [-4.01, -3.66, 25.99], [-5.99, -3.66, 25.24], [-2.19, -3.66, 24.56], [-6.15, -3.66, 23.17], [-2.35, -3.66, 22.5], [-4.3, -3.66, 21.75], [-2.41, -3.65, 20.4], [-7.25, -5.38, 19.68], [-6.31, -3.64, 19.11], [-4.69, -1.92, 28.86], [-0.86, -1.93, 28.01], [-2.85, -1.93, 27.36], [-1.12, -1.93, 25.99], [-3.1, -1.93, 25.24], [-5.08, -1.93, 24.56], [-3.27, -1.92, 23.17], [-5.24, -1.93, 22.5], [-1.42, -1.93, 21.74], [-5.3, -1.94, 20.4], [-4.37, -3.69, 19.65], [-3.43, -1.95, 19.1]], "relaxed_positions_A": [[-4.33, -4.33, 6.98], [-5.78, -5.77, 8.99], [-4.33, -4.33, 11.03], [-5.77, -5.77, 13.07], [-4.33, -4.31, 15.12], [-5.72, -5.71, 17.21], [-4.33, -1.44, 6.98], [-5.78, -2.89, 8.99], [-4.33, -1.44, 11.03], [-5.77, -2.88, 13.08], [-4.3, -1.43, 15.14], [-5.76, -2.79, 17.15], [-1.45, -4.33, 6.98], [-2.89, -5.77, 8.99], [-7.22, -4.33, 11.03], [-2.88, -5.78, 13.09], [-7.2, -4.34, 15.13], [-2.89, -5.83, 17.12], [-1.45, -1.44, 6.98], [-2.89, -2.89, 8.99], [-1.44, -1.44, 11.03], [-2.88, -2.89, 13.08], [-1.44, -1.45, 15.11], [-2.85, -2.98, 17.17], [-4.33, -7.22, 6.98], [-2.89, -0.0, 8.99], [-4.33, -7.22, 11.03], [-5.77, -8.66, 13.07], [-4.34, -7.21, 15.11], [-2.82, -0.04, 17.22], [-7.22, -7.22, 6.98], [-0.0, -0.0, 8.99], [-7.22, -7.22, 11.03], [-5.76, 0.0, 13.09], [-7.18, -7.22, 15.16], [-2.89, -8.62, 17.12], [-1.66, -0.2, 28.87], [-3.61, -0.2, 28.02], [-5.6, -0.2, 27.37], [-3.87, -0.2, 26.0], [-0.08, -0.2, 25.25], [-2.05, -0.2, 24.57], [-0.35, -0.2, 23.18], [-2.34, -0.2, 22.5], [-4.3, -0.19, 21.81], [-2.45, -0.19, 20.42], [-1.55, -1.89, 19.67], [-0.57, -0.19, 19.15], [-7.44, -7.13, 28.87], [-3.61, -7.13, 28.02], [-5.6, -7.13, 27.37], [-3.87, -7.13, 26.0], [-5.85, -7.13, 25.25], [-7.83, -7.13, 24.57], [-6.12, -7.13, 23.18], [-8.13, -7.12, 22.51], [-4.3, -7.12, 21.76], [-2.47, -7.12, 20.41], [-4.41, -0.21, 19.74], [-6.4, -7.12, 19.17], [-4.55, -5.39, 28.87], [-6.5, -5.4, 28.02], [-2.71, -5.4, 27.37], [-6.75, -5.4, 26.0], [-2.97, -5.4, 25.25], [-4.94, -5.4, 24.57], [-3.24, -5.39, 23.18], [-5.23, -5.4, 22.5], [-7.19, -5.4, 21.8], [-5.34, -5.41, 20.42], [-4.44, -7.13, 19.65], [-3.46, -5.41, 19.15], [-1.66, -3.66, 28.87], [-3.61, -3.66, 28.02], [-5.6, -3.66, 27.37], [-3.87, -3.66, 26.0], [-5.85, -3.66, 25.25], [-2.05, -3.66, 24.57], [-6.12, -3.67, 23.18], [-2.35, -3.66, 22.5], [-4.3, -3.66, 21.77], [-2.46, -3.64, 20.41], [-7.31, -5.36, 19.73], [-6.37, -3.64, 19.15], [-4.55, -1.93, 28.87], [-0.72, -1.93, 28.02], [-2.71, -1.93, 27.37], [-0.98, -1.93, 26.0], [-2.97, -1.93, 25.25], [-4.94, -1.93, 24.57], [-3.24, -1.93, 23.18], [-5.24, -1.94, 22.51], [-1.41, -1.93, 21.77], [-5.35, -1.95, 20.41], [-4.43, -3.7, 19.68], [-3.5, -1.94, 19.16]], "largest_force_eV_per_A": 0.021}, "run_times": ["structure search with the learned potential PET-MAD and D3 (96 atoms): 118 s on 16 vCPUs (AMD EPYC).", "r²SCAN+rVV10 relaxation of a slab in our DFT code, 3 runs (36 to 96 atoms): 26 to 189 s each on 16 vCPUs (Intel Xeon).", "r²SCAN+rVV10 single point of a slab in our DFT code, 3 runs (36 to 96 atoms): 39 to 146 s each on 16 vCPUs (Intel Xeon)."]}